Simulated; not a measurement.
{"formula": "LaAgGaAl2", "space_group": "Imm2", "property": "plasma frequency and Fermi velocity", "method": {"name": "r²SCAN", "program": "The DFT code and BoltzTraP2 26.3.1", "known_error": "In our tests on 28 metals, its plasma frequencies missed the measured ones by 13% in the median and were mostly too high, most of all in the magnets Fe and FeSn, at 1.7 and 2.6 times the measured."}, "notes": ["BoltzTraP2 interpolated the bands from 322 irreducible k-points. The sums over the Fermi surface are at 300 K, without spin–orbit coupling. The plasma frequency is Drude's, unscreened. All electrons are taken to have one mean free path λ, which isn't calculated. Correlations that make electrons heavier are left out."], "values": {"plasma_frequency_eV": 3.99, "rms_fermi_velocity_1e5_m_per_s": 6.74, "resistivity_times_mean_free_path_1e-16_ohm_m2": 22.6, "lowest_plasma_frequency_eV": 3.14, "highest_plasma_frequency_eV": 4.51, "resistivity_times_mean_free_path_along_best_axis_1e-16_ohm_m2": 19.2, "resistivity_times_mean_free_path_along_worst_axis_1e-16_ohm_m2": 27.9}, "structure": {"cell": {"a": 4.289, "b": 4.36, "c": 11.103}, "sites": [["La", "2a", 0, 0, 0], ["Ag", "2b", 0, 0.5, 0.2498], ["Ga", "2a", 0, 0, 0.3888], ["Al", "2a", 0, 0, 0.616], ["Al", "2b", 0, 0.5, 0.7537]], "relaxed_in": "r²SCAN", "starting_structure": "a calculated one from the Alexandria database"}, "ground_state": {"method": "r²SCAN", "program": "dft", "energy_above_hull_meV_per_atom": 4, "magnetic_order": "none"}, "notes_on_the_results": {"notes": ["The plasma frequency is 4.51 eV along a, 4.21 along b and 3.14 along c, with a root mean square of 3.99. On their own k-mesh, these sums have 0.28 states per eV and atom at the Fermi level.", "The resistivity times λ is 19.2 × 10⁻¹⁶ Ω m² along a, 22.4 along b and 27.9 along c, with a harmonic mean of 22.6."]}, "run_times": {"this_property": ["r²SCAN single point with band energies, 3 runs (5 atoms, 480 k-points): from 18 s (bands at 152 k-points) to 25 s (bands at 320 k-points) on 4 vCPUs (AMD EPYC), summing to 66 s.", "BoltzTraP2, band interpolation and Boltzmann transport, 2 runs (5 atoms, 3 bands): 6 s (152 irreducible k-points) and 6 s (322 irreducible k-points) on 4 vCPUs (AMD EPYC).", "Together these used 5.2 vCPU-minutes."]}}